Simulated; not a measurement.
{"formula": "La3YAs4", "space_group": "Cmmm", "property": "optical response and colour of a metal", "method": {"name": "r²SCAN+rVV10", "program": "dft", "known_error": "In our tests on 21 metals, its reflectance near 633 nm missed the measured one by 4 percentage points in the median, but by 19 to 28 in copper, TiN and AuAl₂, and in an earlier test by 38 in VN."}, "notes": ["The spectrum is that of independent particles, without local fields or spin–orbit coupling. The free electrons' damping isn't calculated, but taken as 0.1 eV. The transitions between bands are smeared by 0.1 eV, and their lifetimes, which would smooth peaks and dips, are left out.", "A reflectance is a flat surface's at normal incidence, and the colour is that of its mirror reflection in daylight. They and ε are means over polarisations. The film is free-standing and has that mean ε, and the sunlight is AM1.5G. The sphere is far smaller than the wavelength, and a value for a range is a mean over photon energy. The dip is the lowest clear local minimum from 390 to 750 nm, and its place is only rough.", "r²SCAN+rVV10 misplaces the f levels of La, so the transitions from or to them are unreliable."], "caution": "Some of these results are doubtful; see the notes after them.", "structure": {"cell": {"a": 8.608, "b": 12.168, "c": 4.306}, "sites": [["La", "2a", 0, 0, 0], ["La", "4f", 0.25, 0.25, 0.5], ["Y", "2b", 0.5, 0, 0], ["As", "4h", 0.2587, 0, 0.5], ["As", "4i", 0, 0.2545, 0]], "relaxed_in": "r²SCAN+rVV10", "starting_structure": "a calculated one from the Alexandria database"}, "values": {"unscreened_plasma_energy_of_free_electrons_eV": null, "polarisation_of_plasmon_and_onset": "none, as they are those of the mean ε", "lowest_plasmon_eV": null, "interband_onset_eV": null, "reflectance_percent": {"450 nm": 34, "550 nm": 32, "633 nm": 35, "650 nm": 35}, "permittivity_at_633_nm": {"ε1": 8.2, "ε2": 8.9}, "dip_in_reflectance": {"wavelength_nm": 510, "reflectance_percent": 32}, "interband_ε2": {"0.5 eV": 6.1, "0.75 eV": 9.8, "1 eV": 9.6, "1.25 eV": 9.0, "1.5 eV": 9.0, "2 eV": 8.7, "3 eV": 9.0, "5 eV": 8.0}, "colour_CIELAB": {"L*": 64, "a*": 3, "b*": -1, "C*": 3}, "sunlight_absorbed_by_an_opaque_piece_percent": 64, "daylight_through_a_10_nm_film_percent": 45, "width_of_hyperbolic_range_eV": 0.0, "absorption_of_a_small_sphere_in_water_um2_per_um3": {"400 to 700 nm": 10, "700 to 1350 nm": 4.4}, "mean_interband_ε2_from_800_to_2500_nm": 9.1}, "ground_state": {"method": "r²SCAN+rVV10", "program": "dft", "energy_above_hull_meV_per_atom": 18, "magnetic_order": "none"}, "notes_on_the_results": {"notes": ["In this method it is a semimetal, whose few free carriers depend on how the Fermi level is smeared. Their plasma energy comes out about 0.7 eV (0.7 along a, 0.8 along b and 0.7 along c), which is too rough to count as a value, and the plasmon gets none either.", "Up to 8 eV, the mean ε₂ of the transitions between bands has local peaks of 9.9 at 0.8 eV, 11 at 4.2 eV and 9.1 at 6.0 eV. It is already over 1 at 0.3 eV, the lowest energy that is looked at, so no onset is given.", "The absorption of a small sphere of it in water has no strong, clear peak between 0.5 and 5 eV, but rises to 51 μm² per μm³ by 5 eV. The sphere's plasmon needs ε₁ near −3.5 and a small ε₂.", "From 6.03 eV to 6.11 eV, ε₁ is negative for one polarisation and positive for another. But to count as hyperbolic it has to be larger in size than ε₂ in both, and no such range is 0.05 eV wide. Within that stretch it comes nearest at 6.05 eV, where ε is 0.07 + 8.5i along a, −0.06 + 9.9i along b and −0.09 + 8.5i along c.", "The remaining notes are on the crystal's structure and ground state.", "The ground state's bands, in r²SCAN+rVV10, touch or overlap only slightly, and that functional can close a real gap."]}, "run_times": {"this_property": ["r²SCAN+rVV10 single point with independent-particle optics (8 atoms, 250 k-points, 157 bands, k·p interpolation between the k-points): 2.2 min on 4 vCPUs (AMD EPYC)."]}}